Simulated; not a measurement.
{"property": "hyperfine couplings of a paramagnetic defect, as ESR and ENDOR would see them", "host": "bixbyite In₂O₃", "formula": "In2O3", "defect": "N on a site of O next to Zn on a site of In", "symbol": "N_O–Zn_In", "charge": 2, "spin_S": "1", "lies_on": "site 2 of In's 2 kinds (6 O at a mean 2.19 Å in the crystal)", "method": "Every coupling is calculated by DFT, and not measured, in the plane-wave PAW program VASP 6.6.1 (a patched build), with the tensors as in Szász, Hornos, Marsman and Gali (Phys. Rev. B 88, 075202). Each is under its method's name: the screened hybrid HSE06; DD-PBE0, an unscreened hybrid with a share of 1/ε∞ = 0.232 of exact exchange (with ε∞ from r²SCAN in our DFT code); the meta-GGA r²SCAN; or the GGA PBEsol. With less exact exchange a trapped carrier tends to spread further. The cell has 160 sites, on r²SCAN's lattice from our DFT code, with the Γ point alone, a cutoff of 400 eV and the PAW files In_d, N, O and Zn_GW. The starting structure and the spin came from an earlier search over sites, shapes and spins, in r²SCAN and HSE06 in our DFT code. HSE06 relaxed it at that spin, aiming at forces under 0.05 eV/Å. Each method was then made self-consistent at that one structure and spin, from HSE06's orbitals. The contact term includes VASP's perturbative term for the core's polarisation at N and O, which VASP finds with a GGA's potential in every method. It leaves out the frozen core's polarisation at In and Zn. The calculation is scalar-relativistic, with no spin–orbit coupling, and so has no g shift and no orbital term. It has no vibrations either. Nuclear spins, moments and abundances are from EasySpin's table, after Stone (IAEA INDC(NDS)-0658 and 0650). For Zn the quadrupole moment is from Stone's later table (INDC(NDS)-0833).", "lab_check": "For nuclei other than transition-metal guests' own, the method passed its check against 73 measured couplings of 45 centres: HSE06's median error in a coupling's size was 7%, with 65 within 30%. DD-PBE0's was 7%, r²SCAN's 10% and PBEsol's 19%. HSE06's median error in 16 measured quadrupole couplings' sizes was 8%, and 58 of 71 centres had the point group of their source's model. Signs weren't checked, and many of the measured values were read from abstracts or from others' tables. Another 8 measured centres have no finished calculation.", "known_error": "In tests in HSE06 on a few centres, the largest coupling of the atom with the most spin changed by up to 7% in a cell twice as large (5 centres, in SiC, AlN, Si₃N₄ and HfO₂), by up to 3% with a higher cutoff and finer grids (9 centres), and by under 1% when relaxed further (10). In the first two of those tests, weaker couplings changed by up to 11% and 6%. All of those were at the Γ point. For five more centres in smaller cells of InGaZnO₄, In₂O₃ and ZnO, three of them at a mean-value point, the higher cutoff and finer grids changed none by over 4%. In narrower gaps the spin reaches further, and the errors are larger: for Se⁺ in Si, in PBEsol, 512 sites on a mesh changed the nearest Si's coupling by about 20%, and a weaker one by over a factor of two. Each PAW file was tested on a few small radicals or free ions, against all-electron X2C in PySCF in the same functional, with the coupling's operator by our own code. Each isotope below has VASP's error in a for the worst test with s-like spin, and for the worst with pure p or d spin, whose a comes from polarisation alone, where there was such a test. Those errors are percentages of the all-electron HSE06 value, and a positive one lies on the side away from zero. With p or d spin, much of r²SCAN's and PBEsol's difference from HSE06 in a is this error in the core's treatment, so b and the atoms' spins compare the functionals more fairly. The field gradients weren't tested in that way. Quadrupole couplings of B, Zn, Ga, Ge and In may be somewhat off. Searching 61 defects again, with three times the random moves, found a lower state at 7 of their 183 stable charges (4%).", "definitions": "Couplings are for H = S·A·I, with the state's whole spin S, and include the sign of the isotope's magnetic moment. The isotropic part a is the contact term. The axial part b is half of the dipolar principal value of largest size, so an axial tensor has a + 2b along its axis and a − b across it. At g = 2, 28.0 MHz splits a line by 1 mT. Vzz is the electric field gradient's principal value of largest size, and η is |Vxx − Vyy|/|Vzz|. In the methods other than HSE06, b and Vzz are from the principal values whose axes lie nearest to HSE06's. An atom's spin is the net spin, in electrons, of all the space that is nearer to it than to any other atom, so a vacancy's is shared among its neighbours. The parts by angular momentum are those within its PAW sphere, which misses much of a diffuse orbital and can take in some of a neighbour's. Places are in Å from the defect's middle. They and the axes are in the Cartesian frame of the primitive cell below. A small v is a vacancy.", "structure_in_HSE06": {"in_words": "One Zn lies 0.52 Å from a 6-fold site of In, with 5 O at 1.98 to 2.41 Å and 1 N at 2.21 Å. One N lies 0.95 Å from a 4-fold site of O, with 1 O at 1.26 Å and 1 Zn at 2.21 Å. Those two atoms are 2.21 Å apart. Of the host's other atoms, these have drawn apart: In–O from 2.23 to 3.10 Å.", "atoms_as_element_x_y_z_spin": ["Zn 0.17 0.18 -1.08 0.03", "N -0.17 -0.18 1.08 1.22", "O 0.67 0.74 1.21 0.57", "O -1.26 -1.02 -1.72 0.02", "O 1.61 1.41 -1.68 0.00", "O 1.52 -1.38 -1.38 0.01", "O -1.15 1.78 -1.38 0.00", "In 0.24 -2.42 2.43 0.02", "In -2.46 -0.04 2.46 0.01", "O -1.16 -1.33 3.64 0.02", "O -1.24 1.44 3.35 0.01", "O 1.63 -1.02 3.35 0.01", "In 0.20 -2.36 -2.76 0.00", "In -2.36 0.57 -2.75 0.00"]}, "spin_on_all_atoms_by_element": {"HSE06": {"In": 0.05, "N": 1.22, "O": 0.71, "Zn": 0.03}, "DD-PBE0": {"In": 0.05, "N": 1.21, "O": 0.71, "Zn": 0.03}, "r²SCAN": {"In": 0.05, "N": 1.19, "O": 0.73, "Zn": 0.03}, "PBEsol": {"In": 0.07, "N": 1.11, "O": 0.77, "Zn": 0.04}}, "isotopes": {"¹⁴N": {"I": "1", "γ/2π_MHz/T": 3.078, "Q_barn": 0.02044, "natural_abundance_percent": 99.632, "tests_on_radicals": {"with s-like spin": {"all_electron_a_in_HSE06_MHz": 127, "VASP's_error_percent": {"HSE06": 2, "r²SCAN": 13, "PBEsol": 5}}, "with pure p spin": {"all_electron_a_in_HSE06_MHz": 26.2, "VASP's_error_percent": {"HSE06": 6, "r²SCAN": 67, "PBEsol": 22}}, "VASP's_error_in_b_in_HSE06_percent": 3}}, "⁶⁷Zn": {"I": "5/2", "γ/2π_MHz/T": 2.669, "Q_barn": 0.122, "natural_abundance_percent": 4.1, "tests_on_radicals": {"with s-like spin": {"all_electron_a_in_HSE06_MHz": 577, "VASP's_error_percent": {"HSE06": -2, "r²SCAN": -1, "PBEsol": 0}}, "VASP's_error_in_b_in_HSE06_percent": 3}}, "¹⁷O": {"I": "5/2", "γ/2π_MHz/T": -5.774, "Q_barn": -0.0256, "natural_abundance_percent": 0.038, "tests_on_radicals": {"with s-like spin": {"all_electron_a_in_HSE06_MHz": -275, "VASP's_error_percent": {"HSE06": 3, "r²SCAN": 15, "PBEsol": 6}}, "with pure p spin": {"all_electron_a_in_HSE06_MHz": -58.8, "VASP's_error_percent": {"HSE06": 5, "r²SCAN": 69, "PBEsol": 19}}, "VASP's_error_in_b_in_HSE06_percent": 2}}, "¹¹⁵In": {"I": "9/2", "γ/2π_MHz/T": 9.386, "Q_barn": 0.77, "natural_abundance_percent": 95.71, "tests_on_radicals": {"with s-like spin": {"all_electron_a_in_HSE06_MHz": 3007, "VASP's_error_percent": {"HSE06": -3, "r²SCAN": 0, "PBEsol": 1}}, "with pure p spin": {"all_electron_a_in_HSE06_MHz": -489, "VASP's_error_percent": {"HSE06": -3, "r²SCAN": 2, "PBEsol": -2}}, "VASP's_error_in_b_in_HSE06_percent": 0}}}, "about_the_shells": "No symmetry was imposed on the runs. The approximate point group has those of the crystal's operations that keep the nearby atoms within 0.07 Å (0.2 Å in a flexible network, if its bonds match), and the main spins and their couplings within 15%, in HSE06 or on a mesh if one was run. Spins and tensors are averaged over it, since the supercell and its k-point often have less symmetry than the defect. Where they split like nuclei by more than that, the group found is too low. A shell is the nuclei of one element that lie about as far from the defect's middle and whose principal values match within about 5% of the largest, by symmetry or by chance. Its values are their mean, and its place, neighbours and axis are those of one of them. Only the defect's own atoms, those with the most spin and the most strongly coupled are given, and none that lies nearly as close to the defect's image in the next cell. The values are for one frozen structure, whose spin can be gathered on fewer atoms than ESR finds. A real centre that hops or tunnels between like distortions shows their average, and one on another of the host's sites may differ.", "approximate_point_group": "C1", "shells": [{"nucleus": "¹⁴N", "count": 1, "role": "the defect's own and the one with the most spin in HSE06", "place_Å": "-0.17 -0.18 1.08", "neighbours": "1 O at 1.26 Å and 1 Zn at 2.21 Å", "spin_on_each_atom": {"HSE06": 1.219, "DD-PBE0": 1.214, "r²SCAN": 1.192, "PBEsol": 1.115}, "spin_in_its_sphere_in_HSE06": {"s": 0.028, "p": 0.809}, "isotropic_a_MHz": {"HSE06": 19.2, "DD-PBE0": 18.4, "r²SCAN": 35.7, "PBEsol": 12.4}, "core's_part_of_a_in_HSE06_MHz": -33.0, "axial_b_MHz": {"HSE06": -17.2, "DD-PBE0": -17.1, "r²SCAN": -17.1, "PBEsol": -15.1}, "principal_values_in_HSE06_MHz": [38.0, 34.8, -15.2], "axis_of_b_in_HSE06": "0.67 0.74 0.11", "quadrupole_coupling_eQVzz/h_MHz": {"HSE06": 1.88, "DD-PBE0": 1.89, "r²SCAN": 2.11, "PBEsol": 1.95}, "η_in_HSE06": 0.12}, {"nucleus": "⁶⁷Zn", "count": 1, "role": "the defect's own", "place_Å": "0.17 0.18 -1.08", "from_the_nearest_atom_with_the_most_spin_Å": 2.21, "neighbours": "4 O at 1.98 to 2.10 Å and 1 N at 2.21 Å", "spin_on_each_atom": {"HSE06": 0.027, "DD-PBE0": 0.028, "r²SCAN": 0.032, "PBEsol": 0.04}, "spin_in_its_sphere_in_HSE06": {"s": -0.001, "p": 0.005, "d": 0.018}, "isotropic_a_MHz": {"HSE06": -1.35, "DD-PBE0": -1.21, "r²SCAN": -1.86, "PBEsol": 2.07}, "axial_b_MHz": {"HSE06": 1.88, "DD-PBE0": 1.9, "r²SCAN": 2.09, "PBEsol": 2.29}, "principal_values_in_HSE06_MHz": [-3.77, -2.68, 2.4], "axis_of_b_in_HSE06": "-0.28 -0.31 0.91", "quadrupole_coupling_eQVzz/h_MHz": {"HSE06": 32.4, "DD-PBE0": 32.6, "r²SCAN": 32.8, "PBEsol": 32.7}, "η_in_HSE06": 0.4}, {"nucleus": "¹⁷O", "count": 1, "place_Å": "0.67 0.74 1.21", "from_the_nearest_atom_with_the_most_spin_Å": 1.26, "neighbours": "1 N at 1.26 Å", "spin_on_each_atom": {"HSE06": 0.575, "DD-PBE0": 0.575, "r²SCAN": 0.567, "PBEsol": 0.57}, "spin_in_its_sphere_in_HSE06": {"s": 0.009, "p": 0.46}, "isotropic_a_MHz": {"HSE06": -27.3, "DD-PBE0": -25.8, "r²SCAN": -40.1, "PBEsol": -10.1}, "core's_part_of_a_in_HSE06_MHz": 42.8, "axial_b_MHz": {"HSE06": 26.3, "DD-PBE0": 26.2, "r²SCAN": 25.8, "PBEsol": 24.7}, "principal_values_in_HSE06_MHz": [-61.7, -45.4, 25.2], "axis_of_b_in_HSE06": "0.66 0.74 0.09", "quadrupole_coupling_eQVzz/h_MHz": {"HSE06": -7.45, "DD-PBE0": -7.43, "r²SCAN": -7.48, "PBEsol": -6.92}, "η_in_HSE06": 0.01}, {"nucleus": "¹¹⁵In", "count": 1, "place_Å": "-2.46 -0.04 2.46", "from_the_nearest_atom_with_the_most_spin_Å": 2.68, "neighbours": "5 O at 2.09 to 2.18 Å", "spin_on_each_atom": {"HSE06": 0.015, "DD-PBE0": 0.015, "r²SCAN": 0.014, "PBEsol": 0.02}, "spin_in_its_sphere_in_HSE06": {"s": -0.001, "p": 0.004, "d": 0.006}, "isotropic_a_MHz": {"HSE06": -20.1, "DD-PBE0": -19.6, "r²SCAN": -18.4, "PBEsol": 4.94}, "axial_b_MHz": {"HSE06": 4.61, "DD-PBE0": 4.66, "r²SCAN": 4.5, "PBEsol": 5.39}, "principal_values_in_HSE06_MHz": [-25.2, -24.1, -10.8], "axis_of_b_in_HSE06": "0.77 -0.06 -0.63", "quadrupole_coupling_eQVzz/h_MHz": {"HSE06": 302, "DD-PBE0": 301, "r²SCAN": 286, "PBEsol": 283}, "η_in_HSE06": 0.15}, {"nucleus": "¹¹⁵In", "count": 1, "place_Å": "0.15 2.85 2.45", "from_the_nearest_atom_with_the_most_spin_Å": 3.35, "neighbours": "5 O at 2.10 to 2.17 Å", "spin_on_each_atom": {"HSE06": 0.008, "DD-PBE0": 0.008, "r²SCAN": 0.009, "PBEsol": 0.011}, "spin_in_its_sphere_in_HSE06": {"s": 0.001, "p": 0.003, "d": 0.003}, "isotropic_a_MHz": {"HSE06": 13.2, "DD-PBE0": 13.7, "r²SCAN": 19.7, "PBEsol": 33.7}, "axial_b_MHz": {"HSE06": 2.94, "DD-PBE0": 2.99, "r²SCAN": 3.06, "PBEsol": 3.62}, "principal_values_in_HSE06_MHz": [19.1, 10.5, 9.98], "axis_of_b_in_HSE06": "-0.12 0.82 0.56", "quadrupole_coupling_eQVzz/h_MHz": {"HSE06": 224, "DD-PBE0": 224, "r²SCAN": 212, "PBEsol": 212}, "η_in_HSE06": 0.24}, {"nucleus": "¹¹⁵In", "count": 1, "place_Å": "0.24 -2.42 2.43", "from_the_nearest_atom_with_the_most_spin_Å": 2.64, "neighbours": "5 O at 2.10 to 2.17 Å", "spin_on_each_atom": {"HSE06": 0.016, "DD-PBE0": 0.017, "r²SCAN": 0.016, "PBEsol": 0.022}, "spin_in_its_sphere_in_HSE06": {"p": 0.004, "d": 0.007}, "isotropic_a_MHz": {"HSE06": -8.67, "DD-PBE0": -7.94, "r²SCAN": -4.07, "PBEsol": 30.2}, "axial_b_MHz": {"HSE06": 5.09, "DD-PBE0": 5.13, "r²SCAN": 4.91, "PBEsol": 5.78}, "principal_values_in_HSE06_MHz": [-14.3, -13.3, 1.5], "axis_of_b_in_HSE06": "-0.12 0.80 -0.59", "quadrupole_coupling_eQVzz/h_MHz": {"HSE06": 222, "DD-PBE0": 221, "r²SCAN": 208, "PBEsol": 204}, "η_in_HSE06": 0.28}, {"nucleus": "¹⁷O", "count": 1, "place_Å": "-1.16 -1.33 3.64", "from_the_nearest_atom_with_the_most_spin_Å": 2.98, "neighbours": "4 In at 2.15 to 2.24 Å", "spin_on_each_atom": {"HSE06": 0.024, "DD-PBE0": 0.024, "r²SCAN": 0.027, "PBEsol": 0.031}, "spin_in_its_sphere_in_HSE06": {"s": 0.001, "p": 0.02}, "isotropic_a_MHz": {"HSE06": -3.75, "DD-PBE0": -3.73, "r²SCAN": -4.45, "PBEsol": -4.31}, "core's_part_of_a_in_HSE06_MHz": 1.64, "axial_b_MHz": {"HSE06": -1.73, "DD-PBE0": -1.74, "r²SCAN": -1.89, "PBEsol": -1.92}, "principal_values_in_HSE06_MHz": [-7.21, -2.46, -1.57], "axis_of_b_in_HSE06": "-0.25 -0.29 0.92", "quadrupole_coupling_eQVzz/h_MHz": {"HSE06": -1.22, "DD-PBE0": -1.21, "r²SCAN": -1.2, "PBEsol": -1.16}, "η_in_HSE06": 0.15}, {"nucleus": "¹¹⁵In", "count": 1, "place_Å": "2.86 0.45 2.48", "from_the_nearest_atom_with_the_most_spin_Å": 3.4, "neighbours": "5 O at 2.09 to 2.19 Å", "spin_on_each_atom": {"HSE06": 0.007, "DD-PBE0": 0.007, "r²SCAN": 0.007, "PBEsol": 0.01}, "spin_in_its_sphere_in_HSE06": {"p": 0.003, "d": 0.003}, "isotropic_a_MHz": {"HSE06": 1.5, "DD-PBE0": 1.77, "r²SCAN": 5.21, "PBEsol": 11.9}, "axial_b_MHz": {"HSE06": 2.73, "DD-PBE0": 2.77, "r²SCAN": 2.83, "PBEsol": 3.37}, "principal_values_in_HSE06_MHz": [6.96, -1.61, -0.84], "axis_of_b_in_HSE06": "0.79 -0.09 0.61", "quadrupole_coupling_eQVzz/h_MHz": {"HSE06": 304, "DD-PBE0": 304, "r²SCAN": 290, "PBEsol": 291}, "η_in_HSE06": 0.09}], "zero_field_splitting": {"about": "It's for H = D(Sz² − S(S+1)/3) + E(Sx² − Sy²), and has only the electrons' magnetic dipole interaction, in one spin-polarised determinant. That leaves out spin–orbit coupling, which matters beside heavier atoms, or where two spins share one atom or a diatomic. It isn't corrected for spin contamination, which can change it by tens of per cent. A D or an E under about 150 MHz can be wholly the supercell's, and where E is near D/3, D's sign means little. Unless symmetry makes it zero, a small E beside a large D is rough, and is given only as a bound. It missed its check against 8 measured centres in diamond, SiC and h-BN: HSE06's median error in D's size was 42%, with 6 too large, and PBEsol's was 23%.", "D_MHz": {"HSE06": 34644, "DD-PBE0": 34330, "r²SCAN": 34533, "PBEsol": 27847}, "axis_in_HSE06": "0.66 0.74 0.10"}, "agreement_between_methods": {"about": "Each is against HSE06. The overlap is 1 − Σ|s − s′|/Σ(|s| + |s′|) over all atoms, and is 1 where their spins are the same. The counts and the mean are over the shells above that have a principal value of 5 MHz or more in HSE06, and the mean is of the changes' sizes, in the principal value whose axis lies nearest to that of HSE06's largest. DD-PBE0 has nearly HSE06's share of exact exchange in this host, so their agreement is little test.", "DD-PBE0": {"overlap_of_the_atoms'_spins": 1.0, "shells_with_the_same_sign_of_a": "7 of 7", "same_strongest_shell": true, "mean_change_in_the_largest_principal_value_percent": 3}, "r²SCAN": {"overlap_of_the_atoms'_spins": 0.98, "shells_with_the_same_sign_of_a": "7 of 7", "same_strongest_shell": true, "mean_change_in_the_largest_principal_value_percent": 30}, "PBEsol": {"overlap_of_the_atoms'_spins": 0.95, "shells_with_the_same_sign_of_a": "5 of 7", "same_strongest_shell": false, "mean_change_in_the_largest_principal_value_percent": 102}}, "host_crystal": {"space_group": "Ia-3", "primitive_cell_Å": ["5.0785 5.0785 5.0785", "5.0785 -5.0785 -5.0785", "-5.0785 5.0785 -5.0785"], "supercell_matrix": [[-1, 1, 0], [-1, -1, -2], [-1, -2, -1]], "nearest_image_Å": 14.4}, "run_times": ["a rough start in PBEsol or PBEsol+U, an HSE06 relaxation, and the couplings in HSE06 and then in the three other methods, in VASP (160 atoms): 11,876 s on 32 vCPUs (Intel Xeon)."]}